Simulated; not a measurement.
{"formula": "Sc6OsZn5", "space_group": "Cmmm", "property": "plasma frequency and Fermi velocity", "method": {"name": "r²SCAN", "program": "The DFT code and BoltzTraP2 26.3.1", "known_error": "In our tests on 28 metals, its plasma frequencies missed the measured ones by 13% in the median and were mostly too high, most of all in the magnets Fe and FeSn, at 1.7 and 2.6 times the measured."}, "notes": ["BoltzTraP2 interpolated the bands from 1134 irreducible k-points. The sums over the Fermi surface are at 300 K, without spin–orbit coupling. The plasma frequency is Drude's, unscreened. All electrons are taken to have one mean free path λ, which isn't calculated. Correlations that make electrons heavier are left out."], "structure": {"cell": {"a": 4.658, "b": 13.972, "c": 6.667}, "sites": [["Sc", "4k", 0, 0, 0.2396], ["Sc", "8n", 0, 0.3376, 0.2433], ["Os", "2b", 0.5, 0, 0], ["Zn", "2c", 0.5, 0, 0.5], ["Zn", "4i", 0, 0.1664, 0], ["Zn", "4j", 0, 0.1671, 0.5]], "relaxed_in": "r²SCAN", "starting_structure": "a calculated one from the Alexandria database"}, "values": {"plasma_frequency_eV": 3.41, "rms_fermi_velocity_1e5_m_per_s": 3.55, "resistivity_times_mean_free_path_1e-16_ohm_m2": 16.2, "lowest_plasma_frequency_eV": 3.2, "highest_plasma_frequency_eV": 3.69, "resistivity_times_mean_free_path_along_best_axis_1e-16_ohm_m2": 13.7, "resistivity_times_mean_free_path_along_worst_axis_1e-16_ohm_m2": 19.0}, "ground_state": {"method": "r²SCAN", "program": "dft", "energy_above_hull_meV_per_atom": 0, "magnetic_order": "none"}, "notes_on_the_results": {"notes": ["The plasma frequency is 3.69 eV along a, 3.30 along b and 3.20 along c, with a root mean square of 3.41. On their own k-mesh, these sums have 0.64 states per eV and atom at the Fermi level.", "The resistivity times λ is 13.7 × 10⁻¹⁶ Ω m² along a, 16.8 along b and 19.0 along c, with a harmonic mean of 16.2."]}, "run_times": {"this_property": ["r²SCAN single point with band energies, 7 runs (12 atoms, 192 k-points): from 11 s (bands at 70 k-points) to 36 s (bands at 1,134 k-points) on 16 vCPUs (Intel Xeon), summing to 2.1 min.", "BoltzTraP2, band interpolation and Boltzmann transport, 4 runs (12 atoms, 7 bands): from 2 s (70 irreducible k-points) to 11 s (1,134 irreducible k-points) on 4 vCPUs (AMD EPYC), summing to 22 s.", "Together these used 35 vCPU-minutes."]}}